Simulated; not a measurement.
{"formula": "FeNiAu2", "space_group": "P4mm", "property": "relaxed structure and formation energy", "method": {"name": "r²SCAN", "program": "dft", "known_error": "On magnetic metals in our tests, it missed measured formation enthalpies by 0.08 eV per atom and volumes by 2% on average. Its competing phases and elements may have used any of our builds. Put on one zero, their energies agreed within 0.13 meV per atom in nine of ten, but about one magnetic run in fifty ended in another state."}, "notes": ["A learned potential took the relaxation's first steps, and DFT finished it. No distortion of lower symmetry was looked for, except any that an order of spins or orbitals brings, so the crystal may be unstable against one.", "The values with spin–orbit coupling rest on a further run, with no atom moved and the spins started along c. All the others leave it out.", "The hull is built from a list of measured and predicted phases of these elements, in the same method. Most of those were relaxed by a learned potential and then loosely by DFT, which in a few left the potential's cell as it was.", "In our tests the cohesive energies of 22 transition metals missed by 0.4 eV per atom on average, and a compound carries its elements' errors in proportion.", "The states at the Fermi level are averaged over about 0.1 eV.", "A label such as Au1 counts that element's sites, in the structure's order.", "The formation energy is relative to ferromagnetic bcc Fe, ferromagnetic fcc Ni and fcc Au.", "Our list of phases has no other structure of this formula, so none was compared.", "r²SCAN puts the magnetic metals Cr, Fe and Co too low in energy beside many of their compounds, so one that has been made can seem unstable, most of all where that element is among its competing phases. In our tests, the formation energies of CoSb, Co₂P, Zr₂Co, HfCo₂, FeGe, FeSi and Cr₃Si lay about 0.1 to 0.2 eV per atom above measured ones, but those of Pt's alloys with Cr or Fe (CrPt₃, FePt, FePt₃ and Fe₃Pt) lay about as far below.", "r²SCAN can give a metal moments that are too large, or that the real one lacks, and can choose the wrong order."], "structure": {"cell": {"a": 2.913, "c": 6.87}, "sites": [["Fe", "1a", 0, 0, 0], ["Ni", "1b", 0.5, 0.5, 0.1832], ["Au", "1a", 0, 0, 0.4321], ["Au", "1b", 0.5, 0.5, 0.7399]], "relaxed_in": "r²SCAN", "before_relaxation": {"source": "a calculated one from the Alexandria database", "space_group": "P4mm", "cell": {"a": 2.992, "c": 6.684}, "sites": [["Fe", "1a", 0, 0, 0], ["Ni", "1b", 0.5, 0.5, 0.1805], ["Au", "1a", 0, 0, 0.4313], ["Au", "1b", 0.5, 0.5, 0.7397]]}}, "values": {"formation_energy_eV_per_atom": 0.026, "energy_above_hull_meV_per_atom": 78, "cohesive_energy_eV_per_atom": 4.02, "band_gap_eV": 0.0, "states_at_fermi_level_per_eV_per_atom": 0.44, "unenhanced_sommerfeld_coefficient_mJ_per_K2_per_mol_of_atoms": 1.03, "density_g_per_cm3": 14.48, "volume_Å3_per_atom": 14.57, "magnetic_order": "ferromagnetic", "kind_of_order_is_decided_in_this_method": true, "net_moment_μB_per_formula_unit": 3.88, "formation_energy_with_spin_orbit_eV_per_atom": 0.017, "band_gap_with_spin_orbit_eV": 0.0, "states_at_fermi_level_with_spin_orbit_per_eV_per_atom": 0.45, "dimensions_of_bonding": 3, "is_polar": true, "nearest_neighbours_Å": {"Fe–Ni": 2.41, "Ni–Au": 2.68, "Fe–Au": 2.73}, "neighbours": {"Fe": "4 Ni at 2.41 Å, 5 Au (4 at 2.73 and 1 at 2.97 Å) and 4 Fe at 2.91 Å", "Ni": "4 Fe at 2.41 Å, 5 Au (4 at 2.68 and 1 at 3.05 Å) and 4 Ni at 2.91 Å", "Au1": "4 Ni at 2.68 Å, 8 Au (4 at 2.91 and 4 at 2.95 Å) and 1 Fe at 2.97 Å", "Au2": "4 Fe at 2.73 Å, 8 Au (4 at 2.91 and 4 at 2.95 Å) and 1 Ni at 3.05 Å"}, "lowest_mixture_of_other_formulas": [{"formula": "FeNi", "space_group": "P4/mmm", "share_of_atoms": 0.5, "formation_energy_eV_per_atom": -0.105, "structure_is_from": "the Materials Project"}, {"formula": "Au", "share_of_atoms": 0.5}], "energy_above_that_mixture_meV_per_atom": 78}, "run_times": {"relaxation_and_ground_state": ["The learned potential PET-OMat, first guess at the structure, which DFT may not use (4 atoms): 7 s on 4 vCPUs (Intel Xeon).", "r²SCAN single point, 14 runs: from 7 s (4 atoms, 144 k-points, spin-polarised) to 38 s (8 atoms, 720 k-points, spin-polarised) on 4 vCPUs (AMD EPYC), summing to 3.8 min.", "r²SCAN single point, 3 runs (spin-polarised): from 19 s (16 atoms, 192 k-points, light settings) to 28 s (16 atoms, 256 k-points, light settings) on 16 vCPUs (AMD EPYC), summing to 69 s.", "r²SCAN relaxation (4 atoms, 576 k-points, spin-polarised, 6 steps): 23 s on 4 vCPUs (AMD EPYC).", "r²SCAN relaxation, 6 runs (spin-polarised): from 15 s (8 atoms, 288 k-points, 5 steps) to 58 s (8 atoms, 384 k-points, 7 steps) on 16 vCPUs, summing to 3.4 min.", "r²SCAN single point with band energies (4 atoms, 3,888 k-points, bands at 325 k-points, spin-polarised): 24 s on 16 vCPUs (AMD EPYC).", "r²SCAN single point with density of states (4 atoms, 2,744 k-points, spin-polarised): 20 s on 16 vCPUs (AMD EPYC).", "r²SCAN+SOC single point with density of states (4 atoms, 2,744 k-points): 31 s on 16 vCPUs (AMD EPYC).", "Together these used 1.8 vCPU-hours."]}}